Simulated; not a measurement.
{"formula": "Cs2RbCmF6", "space_group": "Fm-3m", "property": "relaxed structure and formation energy", "method": {"name": "r²SCAN", "program": "dft", "known_error": "On compounds of Pa to Cm in our tests, with or without rVV10, it missed over 50 measured formation enthalpies by 0.07 to 0.08 eV per atom and 147 volumes by 2.2% on average."}, "notes": ["DFT took every step of the relaxation. No distortion of lower symmetry was looked for, except any that an order of spins or orbitals brings, so the crystal may be unstable against one.", "The values with spin–orbit coupling rest on a further run, with no atom moved and the spins started along c. All the others leave it out. With Pa to Cm we haven't tested the coupling's effect on the formation energy against measurement, and it can differ much between functionals and between programs.", "The hull is built from a list of measured and predicted phases of these elements, in the same method. Most of those were relaxed by a learned potential and then loosely by DFT, which in a few left the potential's cell as it was.", "In our tests the cohesive energies of Th to Cm missed by up to 1 eV per atom.", "The density takes Cm's mass number as 247.", "Our list of phases has no other structure of this formula, so none was compared.", "Nearly all the compounds of Cm from which the hull is built are copies of like elements' compounds, so a missing competing phase is likelier than usual.", "Curium has no stable isotope, so this crystal is radioactive.", "The gap of a halide in r²SCAN is typically 25 to 35% too narrow, by our tests.", "With spin–orbit coupling a gap in r²SCAN is usually too narrow, so it needn't be nearer the real one than the gap without.", "r²SCAN can choose the wrong magnetic order, or give one to a crystal that really has none."], "caution": "Some of these results are doubtful; see the notes after them.", "structure": {"cell": {"a": 9.838}, "sites": [["Cs", "8c", 0.25, 0.25, 0.25], ["Rb", "4a", 0, 0, 0], ["Cm", "4b", 0.5, 0.5, 0.5], ["F", "24e", 0.2701, 0, 0]], "relaxed_in": "r²SCAN", "before_relaxation": {"source": "a guess, made by putting other elements into another crystal's structure, with its cell estimated from like compounds, by learned potentials and a fit to DFT's volumes", "space_group": "Fm-3m", "cell": {"a": 9.779}, "sites": [["Cs", "8c", 0.25, 0.25, 0.25], ["Rb", "4a", 0, 0, 0], ["Cm", "4b", 0.5, 0.5, 0.5], ["F", "24e", 0.2715, 0, 0]]}}, "values": {"formation_energy_eV_per_atom": -3.423, "energy_above_hull_meV_per_atom": 37, "cohesive_energy_eV_per_atom": 4.54, "band_gap_eV": 3.9, "gap_is_direct": true, "least_direct_gap_eV": 3.9, "density_g_per_cm3": 4.97, "volume_Å3_per_atom": 23.8, "magnetic_order": "ferromagnetic", "kind_of_order_is_decided_in_this_method": false, "net_moment_μB_per_formula_unit": 7.0, "formation_energy_with_spin_orbit_eV_per_atom": -3.414, "band_gap_with_spin_orbit_eV": 3.12, "dimensions_of_bonding": 3, "is_polar": false, "nearest_neighbours_Å": {"Cm–F": 2.26, "Rb–F": 2.66, "Cs–F": 3.48}, "neighbours": {"Cs": "12 F at 3.48 Å [CsF₁₂ cuboctahedron]", "Rb": "6 F at 2.66 Å [RbF₆ octahedron]", "Cm": "6 F at 2.26 Å [CmF₆ octahedron]", "F": "1 Cm at 2.26 Å, 1 Rb at 2.66 Å and 4 Cs at 3.48 Å"}, "lowest_mixture_of_other_formulas": [{"formula": "Cs2CmF5", "space_group": "Pnma", "share_of_atoms": 0.4, "formation_energy_eV_per_atom": -3.606, "structure_is_by_analogy": true}, {"formula": "Rb2CmF5", "space_group": "Pnma", "share_of_atoms": 0.4, "formation_energy_eV_per_atom": -3.615, "structure_is_by_analogy": true}, {"formula": "CsF", "space_group": "Fm-3m", "share_of_atoms": 0.2, "formation_energy_eV_per_atom": -2.856, "structure_is_from": "the Materials Project"}], "energy_above_that_mixture_meV_per_atom": 37}, "notes_on_the_results": {"notes": ["The lowest orders that were compared lie within 1 meV per magnetic atom of each other, so in this method the crystal would order only below about 10 K, if at all, unless other pairs of spins couple more strongly.", "The formation energy is relative to bcc Cs, bcc Rb, antiferromagnetic distorted double hcp Cm and F₂ molecules.", "The relaxed crystal is itself among the listed phases, one built by analogy with a form of Cs₂RbYF₆.", "The magnetic order is undecided, since the lowest states are too close to rank with confidence.", "The gap depends on the order: in r²SCAN and on the same k-points, another state, with opposed spins and no net moment, has a gap that is 0.08 eV wider.", "The band gap is direct, at Γ. Both edges of the gap belong to the majority spin."]}, "run_times": {"relaxation_and_ground_state": ["r²SCAN single point, 6 runs (spin-polarised): from 12 s (10 atoms, 3×3×3 k-mesh, light settings) to 44 s (10 atoms, 6×6×6 k-mesh) on 4 vCPUs (Intel Xeon), summing to 2.5 min.", "r²SCAN single point (20 atoms, 108 k-points, spin-polarised): 25 s on 16 vCPUs (Intel Xeon).", "r²SCAN relaxation (10 atoms, 4×4×4 k-mesh, spin-polarised, 5 steps): 2.4 min on 4 vCPUs (Intel Xeon).", "r²SCAN single point with band energies, 3 runs (10 atoms, spin-polarised): from 21 s (3×3×3 k-mesh, bands at 8 k-points) to 76 s (6×6×6 k-mesh, bands at 20 k-points) on 4 vCPUs (Intel Xeon), summing to 2.7 min.", "r²SCAN+SOC single point with band energies (10 atoms, 3×3×3 k-mesh, bands at 8 k-points): 4.0 min on 4 vCPUs (Intel Xeon).", "r²SCAN+SOC single point with band energies (10 atoms, 3×3×3 k-mesh, with a search for the band edges over many further k-points): 82 s on 16 vCPUs (Intel Xeon).", "Together these used 75 vCPU-minutes."]}}